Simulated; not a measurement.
{"formula": "La2CoTi3O10", "space_group": "I-4m2", "property": "relaxed structure and formation energy", "method": {"name": "r²SCAN+U (U = 2.3 eV on Co and 1.4 eV on Ti)", "program": "dft", "known_error": "On oxides and halides with a U in our tests, it missed measured formation enthalpies by 0.03 eV per atom and volumes by 1% on average. Its competing phases and elements may have used any of our builds. Put on one zero, their energies agreed within 0.13 meV per atom in nine of ten, but about one magnetic run in fifty ended in another state."}, "notes": ["A learned potential took the relaxation's first steps, and DFT finished it. No distortion of lower symmetry was looked for, except any that an order of spins or orbitals brings, so the crystal may be unstable against one.", "The hull is built from a list of measured and predicted phases of these elements, in the same method. Most of those were relaxed by a learned potential and then loosely by DFT, which in a few left the potential's cell as it was.", "The energies of the metals with a U, and of O₂, F₂ and Cl₂, each have a shift that is fitted to measured formation enthalpies.", "A label such as Ti1 counts that element's sites, in the structure's order.", "The formation energy is relative to double hcp La, Co's fitted energy, Ti's fitted energy and O₂'s fitted energy.", "Our list of phases has no other structure of this formula, so none was compared.", "The relaxed crystal is itself among the listed phases, one from the Materials Project.", "Its gap is called direct or indirect in the zone of the magnetic cell, which is twice as large as the crystal's primitive cell and folds its bands.", "In our tests on oxides, the gap in r²SCAN with a U missed measured ones by 0.5 eV on average, and was about as often too wide as too narrow.", "r²SCAN+U can choose the wrong magnetic order, or give one to a crystal that really has none."], "caution": "Some of these results are doubtful; see the notes after them.", "structure": {"cell": {"a": 3.819, "c": 27.241}, "sites": [["La", "4e", 0, 0, 0.4204], ["Co", "2c", 0, 0.5, 0.25], ["Ti", "2a", 0, 0, 0], ["Ti", "4e", 0, 0, 0.1561], ["O", "4e", 0, 0, 0.0712], ["O", "4e", 0, 0, 0.2218], ["O", "4f", 0, 0.5, 0.0006], ["O", "4f", 0, 0.5, 0.1415], ["O", "4f", 0, 0.5, 0.6391]], "relaxed_in": "r²SCAN+U (U = 2.3 eV on Co and 1.4 eV on Ti)", "before_relaxation": {"source": "a calculated one from the Materials Project", "space_group": "I-4m2", "cell": {"a": 3.834, "c": 27.387}, "sites": [["La", "4e", 0, 0, 0.4202], ["Co", "2c", 0, 0.5, 0.25], ["Ti", "2a", 0, 0, 0], ["Ti", "4e", 0, 0, 0.1566], ["O", "4e", 0, 0, 0.0715], ["O", "4e", 0, 0, 0.2232], ["O", "4f", 0, 0.5, 0.0001], ["O", "4f", 0, 0.5, 0.1408], ["O", "4f", 0, 0.5, 0.6398]]}}, "values": {"formation_energy_eV_per_atom": -3.251, "energy_above_hull_meV_per_atom": 49, "band_gap_eV": 2.45, "gap_is_direct": true, "least_direct_gap_eV": 2.45, "density_g_per_cm3": 5.35, "volume_Å3_per_atom": 12.42, "magnetic_order": "antiferromagnetic", "kind_of_order_is_decided_in_this_method": true, "net_moment_μB_per_formula_unit": 0.0, "dimensions_of_bonding": 3, "is_polar": false, "nearest_neighbours_Å": {"Ti–O": 1.79, "Co–O": 2.06, "La–O": 2.5}, "neighbours": {"La": "12 O at 2.50 to 2.90 Å [LaO₁₂ cuboctahedron]", "Co": "4 O at 2.06 Å [CoO₄, with angles of 98 and 136°]", "Ti1": "6 O (4 at 1.91 and 2 at 1.94 Å) [TiO₆ octahedron]", "Ti2": "6 O (5 at 1.79 to 1.97 and 1 at 2.31 Å) [TiO₆ octahedron, uneven bonds, angles 76 to 104°]", "O1": "2 Ti at 1.94 and 2.31 Å (180° apart) and 4 La at 2.71 Å", "O2": "1 Ti at 1.79 Å and 2 Co at 2.06 Å", "O3": "2 Ti at 1.91 Å (179° apart) and 4 La (2 at 2.88 and 2 at 2.90 Å)", "O4 and O5": "2 Ti at 1.95 to 1.97 Å (153 to 156° apart) and 2 La at 2.50 to 2.55 Å"}, "shortest_distances_of_other_pairs_Å": {"Co–Ti": 3.19, "La–Ti": 3.41, "La–La": 3.82, "Co–Co": 3.82, "Ti–Ti": 3.82}, "lowest_mixture_of_other_formulas": [{"formula": "La2Ti2O7", "space_group": "P2_1", "share_of_atoms": 0.688, "formation_energy_eV_per_atom": -3.661, "structure_is_from": "the Materials Project"}, {"formula": "CoTiO3", "space_group": "R-3", "share_of_atoms": 0.312, "formation_energy_eV_per_atom": -2.507, "structure_is_from": "the Materials Project"}], "energy_above_that_mixture_meV_per_atom": 49}, "notes_on_the_results": {"notes": ["Through its 12 O, La shares faces with 5 La and 8 Ti, and corners with 8 La. Through its 4 O, Co shares corners with 4 Co (Co–O–Co 136°) and 4 Ti. Through its 6 O, Ti1 shares faces with 8 La, and corners with 6 Ti (Ti–O–Ti 179 to 180°). Through its 6 O, Ti2 shares faces with 4 La, and corners with 2 Co and 5 Ti (Ti–O–Ti 153 to 180°).", "Occupations of the d shells' natural orbitals, out of 1 for each spin, with U = 2.3 eV on Co and 1.4 eV on Ti: Co, majority 1.00 × 3, 0.99 × 2 and minority 0.99, 0.98, 0.12, 0.06 × 2; Ti1, 0.30, 0.29, 0.17 × 3 in both spins; Ti2, 0.29, 0.28, 0.21, 0.17, 0.15 in both spins.", "The electrons with a U may settle in several states, and this is the lowest that a search found in this cell."]}, "run_times": {"relaxation_and_ground_state": ["The learned potential PET-OMat, first guess at the structure, which DFT may not use (16 atoms): 20 s on 4 vCPUs (AMD EPYC).", "r²SCAN+U single point, 11 runs (spin-polarised): from 11 s (16 atoms, 25 k-points, light settings) to 37 s (16 atoms, 200 k-points) on 4 vCPUs (AMD EPYC), summing to 4.3 min.", "r²SCAN+U single point, 3 runs (32 atoms, spin-polarised): from 16 s (36 k-points, light settings) to 43 s (100 k-points) on 16 vCPUs (AMD EPYC), summing to 76 s.", "r²SCAN+U search for the lowest filling of the orbitals, 2 runs (spin-polarised, light settings): 33 s (32 atoms, 9 k-points) and 76 s (16 atoms, 25 k-points) on 4 vCPUs (AMD EPYC).", "r²SCAN+U relaxation (16 atoms, 49 k-points, spin-polarised, 8 steps): 16 s on 16 vCPUs (AMD EPYC).", "r²SCAN+U single point (16 atoms, 25 k-points, light settings): 16 s on 4 vCPUs (AMD EPYC).", "r²SCAN+U single point with band energies, 2 runs (32 atoms, 100 k-points, spin-polarised): 43 s (bands at 4 k-points) and 75 s (bands at 45 k-points) on 16 vCPUs (AMD EPYC).", "Together these used 83 vCPU-minutes."]}}